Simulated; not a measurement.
{"material": "P-3m1 Co₂AlSi₂(0001) on Pnma Pt₃Ge₂(100)", "family": "joints between two conductors", "design": {"substrate": "Pt3Ge2", "film": "Co2AlSi2", "fit": 1}, "method": "One abrupt interface between two stoichiometric slabs in vacuum, at 0 K, with the film strained to the substrate. Indices are on the axes of each space group's standard setting. Each crystal was relaxed beforehand in r²SCAN+rVV10 in VASP. The learned potential PET-MAD ranked its faces and endings, and with D3 chose the arrangement, and but for magnetic metals and some other magnets set the film's thinning and inner displacements and each slab's far face, which DFT holds as they are. r²SCAN+rVV10 in our DFT code (PAW, 480 eV, dipole correction) relaxed up to 6 Å on each side of the interface, and the same atoms of each slab alone, for up to three pairs of endings. The values are those of the pair with the highest work of separation less the cost of its two cuts, which is the potential's less what the bare slabs gain in DFT.", "check_against_measurements": {"summary": "The works were compared with published values for 30 pairs. The 6 pairs of solid elements, whose values rest on estimated surface energies, were 0.27 J/m² off (root mean square), but the 24 of a metal on a carbide, nitride or boride, mostly measured as liquid drops and then raised by 28% (the median by which the solid metals' calculated surface energies exceed their liquids' measured surface tensions), were 1.3 J/m² too high on average, and their differences hardly beat predicting none (1.15 against 1.26 J/m²). The work functions of 41 faces, nearly all of elements, were 0.31 eV off, and 0.11 eV too low on average. Works between other compounds, and the distance, are unchecked. About a fifth of the library was added after this comparison: most of its magnets, ordered alloys and semimetals, every crystal of over 24 atoms, and those with Pr, Nd or a noble gas.", "properties": {"work of separation": {"bar": "missed, with an error in a change of 1.18 J/m², against a bar of 0.45 and 1.44 for predicting no change", "least_change_taken_as_resolved": "1.45 J/m²"}, "contact potential": {"bar": "missed, with an error in a change of 0.41 eV, against a bar of 0.30 and 0.82 for predicting no change", "least_change_taken_as_resolved": "0.45 eV"}}}, "warnings": ["Only those faces of Pt₃Ge₂ that have small cells were tried, so it may have one of lower energy.", "Nothing tests how far the two crystals would react in time, or whether this interface could be grown. Other faces, endings or oxygen contents can give very different values."], "caution": "Some of these results are doubtful; see the notes after them.", "substrate": {"formula": "Pt3Ge2", "space_group": "Pnma", "lattice_lengths_A": [12.284, 7.568, 6.879], "face": "(100)", "cells_in_the_ending": 1, "outer_planes_before_relaxing": "Pt₄, Ge₄ at 1.1 Å, Pt₄ at 2.2 Å", "on_the_relaxed_bare_face": "each element's outermost atom lies at a depth of 0.0 Å for Pt and 0.6 Å for Ge", "bare_work_function_eV": 5.07}, "film": {"formula": "Co2AlSi2", "space_group": "P-3m1", "lattice_lengths_A": [3.884, 3.884, 4.58], "face": "(0001)", "cells_in_the_ending": 1, "outer_planes_before_relaxing": "Si, Co at 0.9 Å, Al at 1.6 Å, Co at 2.3 Å", "on_the_relaxed_bare_face": "each element's outermost atom lies at a depth of 0.0 Å for Si, 0.7 Å for Co and 1.5 Å for Al", "note": "The lattice lengths are the unstrained crystal's, and the bare levels the strained film's.", "bare_work_function_eV": 5.11}, "fit": "4 cells of Co₂AlSi₂(0001) on 1 of Pt₃Ge₂(100), with [1-100] along [001], in 52.1 Å² and 100 atoms; the film is strained by +2.3% and −2.6% in the plane and +0.3% along its normal", "values": {"work_of_separation_J_per_m2": 3.42, "shortest_distance_across_A": 2.35, "contact_potential_eV": 0.04}, "standard_errors": {}, "definitions": {"work_of_separation_J_per_m2": "The energy to part the interface into two relaxed slabs, with the film still strained.", "shortest_distance_across_A": "The shortest distance between an atom of the substrate and one of the film.", "contact_potential_eV": "The film's work function less the substrate's, on the bare faces that join."}, "search": ["the learned potential PET-MAD, with D3's dispersion, relaxed 32 placings of 2 pairs of endings, and has a work of separation of 3.73 J/m² for this one", "Pt₃Ge₂ ends, before relaxing and in one cell of its face, in Pt₄, Ge₄ at 1.1 Å, Pt₄ at 2.2 Å", "Co₂AlSi₂ ends, before relaxing and in one cell of its face, in Si, Co at 0.9 Å, Al at 1.6 Å, Co at 2.3 Å"], "other_endings": ["in the same DFT with Pt₃Ge₂ ending in Pt₂, Ge₄ at 0.4 Å, Pt₂ at 0.8 Å, Pt₄ at 2.4 Å, which ranks 0.83 J/m² behind: contact potential +0.05 eV and work of separation 2.59 J/m², with a bare work function of 5.06 eV for Pt₃Ge₂ and Si–Pt nearest across (its joined cell's furthest atom, of Pt, moved 1.40 Å; less sure, for a rearranged joined cell)"], "bonding": "shortest distance across 2.35 Å (Si–Pt, the film's atom first); contacts within 1.17 times their covalent radii and 0.7 Å of both atoms' shortest: Si–Pt 19.2 per nm² at 2.35–2.78 Å, Al–Pt 1.9 per nm² at 2.54 Å, Co–Pt 13.4 per nm² at 2.54–3.04 Å", "structure": {"cell_A": [[6.879, 0.0, 0.0], [0.0, 7.568, 0.0], [0.0, 0.0, 38.4]], "symbols": "Pt Pt Ge Ge Ge Ge Pt Pt Pt Pt Pt Pt Ge Ge Ge Ge Pt Pt Pt Pt Pt Pt Ge Ge Ge Ge Pt Pt Pt Pt Pt Pt Ge Ge Ge Ge Pt Pt Pt Pt Si Co Al Co Si Si Co Al Co Si Si Co Al Co Si Si Co Al Co Si Si Co Al Co Si Si Co Al Co Si Si Co Al Co Si Si Co Al Co Si Si Co Al Co Si Si Co Al Co Si Si Co Al Co Si Si Co Al Co Si", "substrate_atoms": 40, "positions_from_the_learned_potential_A": [[5.72, 1.89, 6.99], [2.88, 1.89, 6.99], [0.86, 3.5, 7.28], [0.86, 0.27, 7.27], [4.29, 4.02, 7.39], [4.3, 7.33, 7.39], [6.3, 5.67, 7.63], [2.31, 5.67, 7.66], [6.03, 0.4, 9.27], [6.02, 3.38, 9.27], [2.56, 0.42, 9.29], [2.56, 3.36, 9.29], [6.03, 5.67, 10.21], [2.57, 5.68, 10.25], [4.31, 1.89, 10.45], [0.83, 1.89, 10.49], [4.31, 7.11, 11.48], [4.31, 4.24, 11.48], [0.84, 7.12, 11.5], [0.85, 4.23, 11.5], [4.5, 1.89, 13.02], [0.72, 1.88, 13.04], [2.61, 3.62, 13.38], [2.62, 0.15, 13.42], [6.02, 3.95, 13.47], [6.02, 7.38, 13.43], [4.15, 5.67, 13.89], [1.09, 5.69, 13.84], [4.48, 0.41, 15.45], [4.24, 3.35, 15.44], [0.7, 0.45, 15.46], [0.84, 3.36, 15.37], [4.37, 5.63, 16.47], [0.9, 5.72, 16.32], [6.01, 2.04, 16.67], [2.58, 1.8, 16.49], [6.84, 0.43, 18.36], [6.22, 4.39, 17.77], [2.7, 7.14, 17.57], [2.41, 4.04, 17.65], [2.33, 0.34, 31.41], [1.18, 2.24, 30.66], [0.03, 0.34, 29.99], [2.32, 0.34, 29.12], [1.15, 2.24, 28.32], [2.32, 0.35, 26.89], [1.16, 2.24, 26.05], [0.01, 0.34, 25.31], [2.3, 0.34, 24.56], [1.13, 2.23, 23.73], [2.3, 0.34, 22.32], [1.14, 2.24, 21.5], [6.86, 0.35, 20.89], [2.22, 0.38, 20.03], [1.25, 2.35, 19.17], [2.33, 4.13, 31.41], [1.18, 6.02, 30.66], [0.03, 4.13, 29.99], [2.32, 4.13, 29.12], [1.15, 6.02, 28.32], [2.32, 4.13, 26.89], [1.16, 6.02, 26.05], [0.01, 4.13, 25.31], [2.3, 4.13, 24.56], [1.13, 6.02, 23.73], [2.31, 4.13, 22.37], [1.15, 6.02, 21.51], [6.86, 4.12, 20.73], [2.3, 4.14, 20.18], [1.19, 5.92, 19.18], [5.77, 2.24, 31.41], [4.62, 4.13, 30.66], [3.47, 2.24, 29.99], [5.76, 2.24, 29.12], [4.59, 4.13, 28.32], [5.76, 2.24, 26.89], [4.6, 4.13, 26.05], [3.45, 2.24, 25.31], [5.73, 2.24, 24.56], [4.59, 4.13, 23.72], [5.76, 2.25, 22.29], [4.63, 4.12, 21.47], [3.46, 2.21, 20.75], [5.7, 2.26, 19.87], [4.37, 4.09, 19.18], [5.77, 6.02, 31.41], [4.62, 0.34, 30.66], [3.47, 6.02, 29.99], [5.76, 6.02, 29.12], [4.59, 0.34, 28.32], [5.76, 6.02, 26.89], [4.6, 0.34, 26.05], [3.45, 6.02, 25.31], [5.73, 6.02, 24.56], [4.58, 0.34, 23.71], [5.76, 6.0, 22.3], [4.6, 0.34, 21.45], [3.46, 6.04, 20.75], [5.76, 6.03, 19.93], [4.49, 0.28, 19.1]], "relaxed_positions_A": [[5.72, 1.89, 6.99], [2.88, 1.89, 6.99], [0.86, 3.5, 7.28], [0.86, 0.27, 7.27], [4.29, 4.02, 7.39], [4.3, 7.33, 7.39], [6.3, 5.67, 7.63], [2.31, 5.67, 7.66], [6.03, 0.4, 9.27], [6.02, 3.38, 9.27], [2.56, 0.42, 9.29], [2.56, 3.36, 9.29], [6.03, 5.67, 10.21], [2.57, 5.68, 10.25], [4.31, 1.89, 10.45], [0.83, 1.89, 10.49], [4.31, 7.11, 11.48], [4.31, 4.24, 11.48], [0.84, 7.12, 11.5], [0.85, 4.23, 11.5], [4.5, 1.89, 13.0], [0.69, 1.89, 13.02], [2.6, 3.63, 13.38], [2.61, 0.16, 13.45], [6.02, 3.96, 13.51], [6.02, 7.38, 13.46], [4.14, 5.66, 13.87], [1.12, 5.7, 13.83], [4.49, 0.38, 15.47], [4.26, 3.36, 15.45], [0.69, 0.44, 15.46], [0.86, 3.39, 15.38], [4.33, 5.62, 16.49], [0.89, 5.73, 16.33], [6.03, 2.04, 16.62], [2.59, 1.8, 16.47], [6.82, 0.45, 18.37], [6.19, 4.38, 17.79], [2.69, 7.15, 17.58], [2.36, 4.01, 17.68], [2.29, 0.34, 31.47], [1.15, 2.23, 30.72], [-0.01, 0.34, 30.05], [2.28, 0.34, 29.17], [1.11, 2.23, 28.38], [2.29, 0.34, 26.95], [1.13, 2.23, 26.11], [-0.03, 0.34, 25.36], [2.26, 0.34, 24.62], [1.09, 2.22, 23.77], [2.26, 0.34, 22.36], [1.11, 2.23, 21.54], [6.82, 0.34, 20.91], [2.19, 0.37, 20.04], [1.21, 2.36, 19.18], [2.29, 4.12, 31.47], [1.15, 6.01, 30.72], [-0.01, 4.12, 30.05], [2.28, 4.12, 29.17], [1.11, 6.01, 28.38], [2.29, 4.12, 26.95], [1.13, 6.01, 26.11], [-0.03, 4.12, 25.36], [2.26, 4.12, 24.62], [1.09, 6.02, 23.77], [2.28, 4.12, 22.41], [1.11, 6.02, 21.54], [6.84, 4.12, 20.78], [2.27, 4.14, 20.21], [1.18, 5.9, 19.18], [5.73, 2.23, 31.47], [4.59, 4.12, 30.72], [3.43, 2.23, 30.05], [5.72, 2.23, 29.17], [4.55, 4.12, 28.38], [5.73, 2.23, 26.95], [4.57, 4.12, 26.11], [3.41, 2.23, 25.36], [5.7, 2.23, 24.62], [4.56, 4.12, 23.76], [5.73, 2.24, 22.34], [4.61, 4.11, 21.51], [3.42, 2.21, 20.78], [5.67, 2.26, 19.91], [4.34, 4.08, 19.2], [5.73, 6.01, 31.47], [4.59, 0.34, 30.72], [3.43, 6.01, 30.05], [5.72, 6.01, 29.17], [4.55, 0.34, 28.38], [5.73, 6.02, 26.95], [4.57, 0.34, 26.11], [3.41, 6.01, 25.36], [5.7, 6.01, 24.62], [4.55, 0.34, 23.75], [5.74, 6.0, 22.34], [4.56, 0.34, 21.49], [3.43, 6.03, 20.8], [5.72, 6.02, 19.94], [4.46, 0.27, 19.13]], "largest_force_eV_per_A": 0.015}, "notes_on_the_results": {"warnings": ["The joined cell has rearranged, moving an atom of Pt in Pt₃Ge₂ by 1.4 Å, and another search could end elsewhere."]}, "run_times": ["structure search with the learned potential PET-MAD and D3 (100 atoms): 288 s on 16 vCPUs (AMD EPYC).", "r²SCAN+rVV10 relaxation of a slab in our DFT code, 5 runs (40 to 100 atoms): 57 to 161 s each on 16 vCPUs (AMD EPYC, Intel Xeon).", "r²SCAN+rVV10 single point of a slab in our DFT code, 5 runs (40 to 100 atoms): 40 to 363 s each on 16 vCPUs (AMD EPYC, Intel Xeon)."]}